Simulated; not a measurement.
{"formula": "LuRuO4", "space_group": "P2_1/c", "property": "Mössbauer parameters", "of": {"nucleus": "99Ru"}, "method": {"name": "r²SCAN", "program": "dft", "known_error": "In our tests its isomer shifts missed 11 measured ones by 0.06 mm/s on average, of a range of 1.9."}, "notes": ["The parameters are for atoms at rest. Velocities are for the γ ray of 89.4 keV. The coupling is eQVzz, for the excited level's tabulated quadrupole moment Q of +231 mb (Stone, IAEA, INDC(NDS)-0833, 2021).", "The hyperfine field rests on the calculated magnetic order, leaves out its orbital and dipolar parts, which can be as large, and isn't given as a value. In our tests on two oxides, with parallel spins, it was 0.9 and 2.9 times the measured one.", "The isomer shift is against Ru metal, from the density at the nucleus by a straight line that is fitted to the measured shifts of 11 sites. Four of those are complex ions, which we calculated in salts of our own choice. We haven't compared this nucleus's calculated couplings with measured ones.", "Spin–orbit coupling is left out, which can move the gradients at and beside Lu. In our tests it moved some heavy elements' by next to nothing, and Bi's in Bi₂Se₃ by over half.", "The gradients are those of the magnetic state, whose order, uneven filling of the orbitals or slight distortion can give a site a gradient or an asymmetry that the structure's symmetry forbids.", "The gradient at Ru depends on how its open d shell is filled, which spin–orbit coupling, left out here, can change. In our tests on four salts of Fe with nearly degenerate d orbitals, the splittings were mostly 1.6 to 3 times too large.", "The remaining notes are on the crystal's structure and ground state.", "r²SCAN can choose the wrong magnetic order, or give one to a crystal that really has none."], "caution": "The crystal's structure or ground state is in some doubt; see the notes after the results.", "values": {"sites": {"Ru": {"isomer_shift_mm_per_s": 0.05, "quadrupole_coupling_mm_per_s": 0.21, "Vzz_1e21_V_per_m2": 2.68, "asymmetry": 0.53, "Vzz_axis": "at 77° to its shortest bond (to O)", "contact_hyperfine_field_T": null}}}, "structure": {"cell": {"a": 7.408, "b": 5.214, "c": 7.298, "beta": 98.72}, "sites": [["Lu", "4e", 0.1527, 0.2176, 0.3892], ["Ru", "4e", 0.337, 0.729, 0.1959], ["O", "4e", 0.1078, 0.5205, 0.176], ["O", "4e", 0.1874, 0.0128, 0.1174], ["O", "4e", 0.3296, 0.6255, 0.9416], ["O", "4e", 0.4341, 0.1025, 0.8055]], "relaxed_in": "r²SCAN", "starting_structure": "a guess, made by putting other elements into another crystal's structure, and relaxing or resizing it with learned potentials"}, "ground_state": {"method": "r²SCAN", "program": "dft", "energy_above_hull_meV_per_atom": 0, "magnetic_order": "antiferromagnetic"}, "notes_on_the_results": {"notes": ["At Ru the calculation gives a contact hyperfine field of size 48.5 T.", "By Löwdin's projections, Ru's d orbitals hold 5.95 electrons, and dxy + dx²−y² − (dxz + dyz)/2 − dz² is +0.01, with z along the axis of Vzz. These counts move charge from anions to cations, so they compare only between sites with like neighbours, and to about 0.03 electron. A positive imbalance makes Vzz more positive, but uneven p orbitals, which aren't counted, often outweigh it.", "The remaining notes are on the crystal's structure and ground state.", "Without a U, the gap in r²SCAN of a compound with moments on an open d shell can be several times too narrow.", "The ground state leaves out spin–orbit coupling, which is strong on Ru, and can change or remove the moments, and with them the order and any gap."]}, "run_times": {"this_property": ["r²SCAN single point with electric field gradients (48 atoms, 80 k-points, spin-polarised): 80 s on 16 vCPUs (AMD EPYC).", "r²SCAN single point (48 atoms, 80 k-points, spin-polarised): 92 s on 16 vCPUs (AMD EPYC).", "Together these used 46 vCPU-minutes."]}}